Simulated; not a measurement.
{"formula": "Ba6Sb2AsTe", "space_group": "P2_1/c", "property": "magnetic ground state among collinear orders", "method": {"name": "r²SCAN+rVV10", "program": "dft", "known_error": "On metals with no moment on V to Ni or in an f shell in our tests, it told rightly whether a magnet has a net moment or is an antiferromagnet in 4 of 7, gave moments to 7 of 18 that have no magnetic order, and made weak magnets' moments several times too large. Its competing phases and elements may have used any of our builds. Put on one zero, their energies agreed within 0.13 meV per atom in nine of ten, but about one magnetic run in fifty ended in another state."}, "notes": ["The moments are spins alone, and a site's is that within a sphere whose radius is about 0.4 of its atom's shortest bond.", "A label such as Ba1 counts that element's sites, in the structure's order.", "The values with spin–orbit coupling rest on a further run, with no atom moved and the spins started along c. All the others leave it out.", "The polarisation is averaged over about 0.1 eV."], "caution": "Some of these results are doubtful; see the notes after them.", "structure": {"cell": {"a": 8.199, "b": 9.239, "c": 14.372, "beta": 124.17}, "sites": [["Ba", "4e", 0.0871, 0.0647, 0.2414], ["Ba", "4e", 0.2399, 0.6966, 0.0735], ["Ba", "4e", 0.389, 0.1768, 0.0733], ["Sb", "4e", 0.2934, 0.0996, 0.7487], ["As", "2a", 0, 0, 0], ["Te", "2d", 0.5, 0, 0.5]], "relaxed_in": "r²SCAN+rVV10", "starting_structure": "a calculated one from the Alexandria database"}, "values": {"magnetic_order": "ferromagnetic", "kind_of_order_is_decided_in_this_method": false, "net_moment_μB_per_formula_unit": 0.99, "magnetisation_T": 0.026, "site_moments_μB": {"Ba1": 0.04}, "spin_polarisation_at_fermi_level_percent": 89, "with_spin_orbit": {"net_spin_moment_μB_per_formula_unit": 0.96}, "without_it_on_the_same_k_points": {"net_spin_moment_μB_per_formula_unit": 0.96}, "list_of_orders": [{"order": "parallel spins", "energy_meV_per_magnetic_atom": 0}, {"order": "no moments", "energy_meV_per_magnetic_atom": 10.0}]}, "ground_state": {"method": "r²SCAN+rVV10", "program": "dft", "energy_above_hull_meV_per_atom": 108}, "notes_on_the_results": {"notes": ["By their coarse meshes of k-points, the list's energies can be several meV off.", "The magnetic order is undecided, since a rougher run with opposed spins, which are slight within the atomic spheres, ended near or below parallel spins and wasn't followed up. The values are for the lowest of the other states. DFT often gives a metal weak moments that the real one lacks, so this one's may not be real.", "No state is clearly lower than this one, of those found from seven collinear starts. The list's distances and energies, per Ba, are from rougher runs with fewer k-points, on the structure relaxed from parallel spins. With the two compared states relaxed and with the full k-points, the best other state lies 9.9 meV per Ba higher. Most of the moment lies outside the spheres of the atoms that count as magnetic, so these energies aren't couplings between those atoms' spins. One rougher run, whose opposed spins are slight within the atomic spheres, ended 1.7 meV per Ba above parallel spins, and isn't counted among the other states. So parallel spins may lead by less or not at all.", "It isn't a half-metal: the minority spin has a gap of 1.23 eV, but the Fermi level lies 0.12 eV above it."]}}